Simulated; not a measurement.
{"formula": "K2CuNbS4", "space_group": "Fddd", "property": "relaxed structure and ground state", "method": {"name": "PBE0", "program": "dft", "in_general": "The crystal is relaxed with density functional theory in a plane-wave PAW code, using PBE0, a hybrid functional with a quarter of exact exchange, with spin. DFT starts from a learned potential's guess (PET-MAD or PET-OMat) where that lies near the starting structure, and from the starting structure too where the guess goes far. A few collinear magnetic orders are tried wherever a moment survives, and the relaxation keeps the starting symmetry unless such an order lowers it. All this is at 0 K, for perfectly ordered crystals, without zero-point energy, spin–orbit coupling, a Hubbard U or long-range dispersion forces. Here r²SCAN relaxes each crystal first and searches its magnetic orders. PBE0 then relaxes it again on a coarser k-mesh, and its energy is corrected to the usual mesh by the change that r²SCAN shows between the two. In HSE06, where we tested it, that leaves an error of about 2 meV per atom in an insulator, and up to 20 in a metal. Where both functionals give a crystal no moments and a gap of over 0.15 eV, and r²SCAN shows that the coarser mesh displaces its structure, that is corrected in the same way."}, "structure": {"origin_choice": 2, "cell": {"a": 5.577, "b": 13.339, "c": 23.403}, "sites": [["K", "16g", 0.125, 0.125, 0.4468], ["Cu", "8a", 0.125, 0.125, 0.125], ["Nb", "8b", 0.125, 0.125, 0.625], ["S", "32h", 0.1139, 0.276, 0.93]], "relaxed_in": "PBE0", "starting_structure": "a measured one from the Crystallography Open Database", "before_relaxation": {"space_group": "Fddd", "origin_choice": 2, "cell": {"a": 5.585, "b": 13.132, "c": 23.126}, "sites": [["K", "16g", 0.125, 0.125, 0.4465], ["Cu", "8a", 0.125, 0.125, 0.125], ["Nb", "8b", 0.125, 0.125, 0.625], ["S", "32h", 0.1139, 0.274, 0.931]]}}, "values": {"volume_Å3_per_atom": 27.2, "density_g_per_cm3": 2.77, "formation_energy_eV_per_atom": -1.198, "band_gap_eV": 3.79, "least_direct_gap_eV": 3.95, "magnetic_order": "none"}, "measured": ["Measured at an unlisted temperature: a = 5.585 Å, b = 13.132 Å and c = 23.126 Å (Zeitschrift für Kristallographie 211, 931, 1996; COD 8103944). The relaxed volume is 2.6% larger. In the measured cell, the relaxed fractional coordinates put every atom within 0.04 Å of its measured place."], "notes_on_the_results": {"notes": ["Relaxed K₂CuNbS₄: space group Fddd, 16 atoms in the primitive cell, 27.20 Å³ per atom, 2.77 g/cm³", "Neighbours: K has 8 S at 3.41 to 3.59 Å. Cu has 4 S at 2.35 Å and 2 Nb at 2.79 Å [CuS₄ tetrahedron, angles 103 to 114°]. Nb has 4 S at 2.28 Å and 2 Cu at 2.79 Å [NbS₄ tetrahedron]. S has 1 Nb at 2.28 Å, 1 Cu at 2.35 Å (Nb–S–Cu 74°) and 4 K at 3.41 to 3.59 Å. The shortest K–Cu distance is 3.99 Å and K–Nb 3.99 Å.", "Formation energy: −1.198 eV per atom, from bcc K (space group Im-3m), fcc Cu (space group Fm-3m), bcc Nb (space group Im-3m) and orthorhombic S₈ (space group Fddd).", "Magnetism: no moments.", "r²SCAN had relaxed the crystal to 26.52 Å³ per atom.", "Band gap (PBE0): 3.79 eV, indirect, from a point near k = (0.48, 0, 0) to the zone-boundary point k = (0, 0, 1). The least direct gap is 3.95 eV, at a point near k = (0.44, 0, 0). On this structure r²SCAN's gap is 2.27 eV, and its least direct gap is 2.42 eV. Here k is in the reciprocal axes of the conventional cell."]}, "run_times": {"this_calculation": ["r²SCAN single point, 4 runs (16 atoms): from 11 s (15 k-points) to 41 s (20 k-points, spin-polarised) on 4 vCPUs (Intel Xeon), summing to 2.0 min.", "r²SCAN relaxation (16 atoms, 20 k-points, 4 steps): 29 s on 4 vCPUs (Intel Xeon).", "PBE0 relaxation (16 atoms, 15 k-points, 5 steps): 29 s on 16 vCPUs (AMD EPYC).", "r²SCAN single point with band energies (16 atoms, 20 k-points, bands at 64 k-points): 9 s on 16 vCPUs (AMD EPYC).", "r²SCAN single point with band energies (16 atoms, 20 k-points, bands at 24 k-points): 11 s on 4 vCPUs (Intel Xeon).", "PBE0 single point with band energies (16 atoms, 30 k-points, bands at 3 k-points): 30 s on 16 vCPUs (AMD EPYC).", "Together these used 29 vCPU-minutes."]}}